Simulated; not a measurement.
{"material": "amorphous SiO₂/largely crystalline HfO₂ with an oxide layer of Po, at 10.9×10¹⁴ cations/cm²", "family": "thinner and thicker dipole layers between amorphous silica and largely crystalline hafnia", "design": {"dopant": "Po", "codopant": null, "share": 50, "cations": 12}, "added_cations_1e14_per_cm2": {"Po": 10.88}, "method": "Learned potentials made this structure. NEP89 quenched the two films, and PET-MAD relaxed them, and then, with every mass set to 25 u, melted the middle of the stack at 5000 K, held it at 3200 K for 4.5 ps, cooled it to 1400 K in 9 ps and then to 100 K, and relaxed it. r²SCAN at 500 eV (PAW, Γ point, dipole correction) then relaxed it for up to 12 steps, towards 0.12 eV/Å. Atoms tagged 0 stayed where the potentials put them, and those tagged 2 moved as one body. The undoped stacks' and crystalline oxides' values were calculated beforehand in the DFT code, with the same PAW files. A threshold shift is the vacuum step of a blank, which is the same stack with a layer of HfO₂, less this stack's. The blank's layer has as many cations as this one. What HSE06 adds to the blank is taken from a blank with eight. No cell was tested for whether bonds still join the silica to the hafnia.", "check_against_measurements": "At this dose the method failed its check. With La, Al and Y, mean shifts from the blank were 0.37 V off, where predicting no shift gives 0.29, though the three came out in the measured order. From the stack with no layer, which wasn't the check's zero, they were 0.20 V off. The measured values were interpolated or scaled from other doses, and the other elements and quantities are unchecked at this one. No measured shift was compared for Po.", "limits": "There is no silicon channel, gate metal or fixed charge, and the layer was put at the interface by hand. The potentials have no explicit long-range electrostatics. PET-MAD's energies favour large dipoles more than r²SCAN's do, so it probably exaggerates differences between layers. The slab's free faces can set its gap. The melt's height is fixed by an assumed volume for each oxide, which the added thickness mostly repeats.", "note": "This is one small glass. Its step scatters from glass to glass by 0.6 to 1.2 V, depending on the layer, so only the mean of many is a prediction. A state's shares are as the DFT code divides it among the atoms, and another division would give other shares.", "zero_of_the_shifts": "The blank only adds HfO₂ to HfO₂, which should shift nothing, yet its vacuum step lies 0.41 ± 0.05 V from that of the stack with no layer, for an unknown cause. So the zero of these shifts is unsure by about that much, and those from the blank were mostly more negative than the measured ones.", "threshold_shift_of_all_cells_V": {"mean": -0.994, "standard_error": 0.062, "cells": 125, "mean_from_the_stack_with_no_layer": -0.578}, "r2SCAN": {"vacuum_step_hafnia_less_silica_eV": -1.111, "slab_gap_eV": 3.006, "highest_filled_state_shares": {"O": 0.89, "Si": 0.0, "Hf": 0.03, "Po": 0.08}, "lowest_empty_state_shares": {"O": 0.49, "Si": 0.0, "Hf": 0.05, "Po": 0.45}, "threshold_shift_V": -0.175, "largest_force_left_eV_per_angstrom": 0.636, "dopants": {"Po": {"effective_coordination_number": 4.23, "oxygen_bond_angstrom": 2.142, "share_of_its_oxygens_on_Si": 0.31, "share_of_its_oxygens_on_Hf": 0.49}}, "Si_O_Si_bridges": 41, "oxygens_on_one_Si": 14, "O_O_bonds": 0}, "structure_from_the_learned_potentials": {"cell_angstrom": [10.5, 10.5, 31.0], "elements": "O O Si Si Si Si O Si O O O Si O O O O O O O O Si Si Si Si O O O O O O O Si O O O O O O Si O Si O O O Si Si Si Si O O Si Si Si O O O Si O O O O O O Si Si Si O O O O O O Hf O O O Hf O Hf O O Hf Hf O Hf O O O O Hf O Hf Hf O O O O O O O O O O O O O O O O Hf O O Hf Hf O Hf O O O O Hf Hf Hf O Hf Hf Hf Hf O O O O O O Hf O O O O Hf Hf O O Hf O O O Po Po Po Po O O O O O O O O Po Po O O Po O O O Po O O Po O O O O Po Po Po O O", "tags": "010000111110011101010010010000100010011011011011111011111011000100110000112111222221222122211122112221212111111212222112121212211211222112112121111111111111111111111111111111111111", "positions_angstrom": [[1.488, 1.186, 6.874], [3.172, 5.136, 11.982], [5.208, 3.607, 6.218], [2.001, 6.512, 8.439], [0.108, 1.765, 7.568], [2.524, 10.424, 6.648], [7.997, 5.316, 11.433], [7.784, 1.342, 11.72], [5.717, 4.805, 12.449], [2.707, 9.696, 11.798], [7.315, 2.788, 12.269], [10.142, 4.735, 7.868], [2.964, 9.984, 8.167], [9.297, 9.364, 10.872], [3.417, 1.178, 10.062], [6.55, 0.528, 11.065], [0.076, 7.246, 5.074], [0.936, 8.916, 16.088], [6.92, 10.474, 6.087], [4.757, 9.493, 9.983], [5.449, 0.636, 6.42], [6.545, 5.991, 6.36], [3.593, 6.229, 10.793], [3.738, 6.014, 6.083], [5.057, 3.62, 7.834], [4.594, 5.47, 9.82], [7.717, 6.801, 5.604], [5.443, 2.107, 5.741], [2.614, 6.814, 5.25], [1.752, 9.341, 5.716], [2.353, 6.859, 9.962], [5.653, 4.68, 8.898], [9.348, 0.839, 7.059], [1.266, 7.563, 7.443], [5.529, 10.492, 17.381], [9.539, 5.99, 7.048], [3.376, 6.123, 7.668], [4.019, 0.239, 20.357], [9.154, 5.771, 10.396], [9.103, 8.836, 6.189], [5.882, 9.536, 11.124], [0.407, 1.943, 9.113], [10.342, 3.314, 7.088], [8.92, 1.604, 10.605], [6.877, 4.156, 11.534], [9.23, 7.217, 6.004], [2.594, 0.782, 11.448], [5.348, 10.227, 15.769], [3.974, 0.196, 15.02], [9.237, 4.627, 9.224], [10.477, 2.033, 10.666], [4.172, 0.146, 9.046], [4.318, 4.998, 13.233], [6.474, 3.823, 9.992], [8.902, 7.158, 9.562], [10.428, 6.084, 11.392], [9.187, 9.474, 12.522], [7.96, 9.428, 8.284], [0.099, 3.442, 11.424], [6.937, 8.438, 10.592], [6.523, 4.466, 5.792], [3.907, 4.44, 5.655], [3.986, 0.092, 5.901], [8.302, 8.659, 9.754], [1.427, 7.761, 5.826], [8.323, 10.082, 6.857], [8.42, 4.759, 17.587], [4.262, 7.422, 11.609], [5.176, 6.732, 5.893], [1.083, 5.178, 8.479], [6.45, 5.825, 8.01], [5.37, 0.556, 8.04], [7.527, 1.626, 21.76], [0.42, 5.212, 20.378], [7.492, 4.248, 24.103], [1.134, 1.901, 14.68], [5.683, 9.423, 20.654], [5.614, 4.724, 18.407], [7.493, 8.029, 25.482], [0.497, 6.782, 23.901], [3.992, 4.254, 24.113], [5.743, 5.365, 24.386], [3.99, 8.032, 25.488], [9.222, 5.811, 22.339], [5.743, 0.121, 24.395], [0.492, 4.253, 24.112], [9.242, 1.483, 25.875], [9.294, 2.887, 21.594], [2.241, 1.488, 25.882], [3.992, 2.784, 25.506], [5.742, 1.485, 25.872], [0.465, 6.813, 21.679], [7.518, 6.861, 21.745], [2.272, 2.847, 22.124], [2.242, 9.18, 25.919], [2.242, 3.933, 25.926], [3.917, 5.442, 20.422], [0.191, 6.497, 16.882], [9.239, 3.928, 25.924], [0.495, 9.507, 24.102], [3.985, 1.535, 23.919], [7.553, 0.09, 20.318], [2.241, 6.738, 25.866], [2.325, 4.012, 18.328], [7.491, 1.53, 23.917], [6.014, 5.782, 15.976], [2.163, 8.046, 21.942], [5.814, 5.561, 22.131], [4.345, 6.389, 14.059], [5.65, 4.223, 20.459], [3.997, 3.771, 14.208], [3.98, 6.783, 23.902], [3.102, 1.98, 14.566], [0.494, 8.03, 25.487], [5.744, 9.176, 25.914], [2.242, 0.126, 24.4], [7.492, 9.503, 24.096], [4.048, 8.244, 20.224], [5.761, 8.084, 22.117], [3.991, 9.508, 24.103], [2.3, 9.462, 20.469], [0.492, 2.783, 25.507], [4.004, 1.683, 21.798], [9.244, 6.733, 25.854], [0.505, 1.53, 21.769], [9.242, 5.364, 24.386], [2.242, 5.37, 24.391], [3.954, 6.926, 21.778], [5.788, 0.304, 22.229], [5.745, 3.93, 25.925], [3.978, 2.94, 20.148], [2.224, 0.313, 22.189], [5.74, 6.736, 25.853], [0.494, 1.535, 23.92], [7.492, 2.781, 25.503], [2.184, 5.576, 22.25], [9.273, 8.149, 21.478], [9.241, 9.174, 25.912], [5.428, 8.638, 15.365], [1.558, 7.874, 17.774], [9.244, 0.12, 24.396], [2.241, 9.649, 18.422], [7.491, 6.777, 23.899], [2.254, 4.204, 20.628], [1.87, 4.64, 15.571], [1.029, 2.537, 19.977], [0.338, 10.44, 20.424], [9.113, 9.3, 19.749], [9.145, 3.929, 19.793], [3.574, 8.514, 13.219], [10.274, 0.786, 15.766], [9.221, 0.543, 22.362], [5.765, 2.809, 21.975], [7.288, 2.807, 19.956], [3.073, 6.688, 17.513], [8.416, 8.207, 13.205], [7.656, 5.36, 20.247], [3.505, 2.435, 16.585], [7.17, 8.073, 19.976], [2.466, 1.817, 18.31], [10.366, 7.762, 14.701], [8.644, 0.113, 17.496], [0.852, 7.828, 19.717], [10.43, 4.539, 16.333], [8.459, 0.404, 12.864], [9.812, 5.114, 14.423], [8.024, 7.433, 15.994], [0.789, 4.907, 12.82], [6.61, 0.685, 15.273], [8.888, 2.294, 15.886], [6.99, 6.173, 17.733], [1.403, 6.954, 13.556], [0.991, 0.981, 11.345], [5.438, 9.335, 12.691], [0.638, 1.709, 17.381], [6.678, 7.204, 14.518], [7.208, 1.452, 17.11], [3.587, 4.827, 16.795], [3.201, 1.688, 12.616], [0.058, 9.484, 13.439]]}, "structure_after_r2SCAN": {"cell_angstrom": [10.5, 10.5, 31.0], "elements": "O O Si Si Si Si O Si O O O Si O O O O O O O O Si Si Si Si O O O O O O O Si O O O O O O Si O Si O O O Si Si Si Si O O Si Si Si O O O Si O O O O O O Si Si Si O O O O O O Hf O O O Hf O Hf O O Hf Hf O Hf O O O O Hf O Hf Hf O O O O O O O O O O O O O O O O Hf O O Hf Hf O Hf O O O O Hf Hf Hf O Hf Hf Hf Hf O O O O O O Hf O O O O Hf Hf O O Hf O O O Po Po Po Po O O O O O O O O Po Po O O Po O O O Po O O Po O O O O Po Po Po O O", "tags": "010000111110011101010010010000100010011011011011111011111011000100110000112111222221222122211122112221212111111212222112121212211211222112112121111111111111111111111111111111111111", "positions_angstrom": [[1.488, 1.186, 6.874], [3.234, 5.136, 11.929], [5.208, 3.607, 6.218], [2.001, 6.512, 8.439], [0.108, 1.765, 7.568], [2.524, 10.424, 6.648], [8.089, 5.34, 11.456], [7.769, 1.47, 11.707], [5.806, 5.03, 12.414], [2.581, 9.564, 11.609], [7.256, 2.873, 12.336], [10.142, 4.735, 7.868], [2.964, 9.984, 8.167], [9.388, 9.548, 10.681], [3.395, 1.173, 10.049], [6.561, 0.668, 10.998], [0.076, 7.246, 5.074], [0.824, 9.36, 15.828], [6.92, 10.474, 6.087], [4.788, 9.529, 10.013], [5.449, 0.636, 6.42], [6.545, 5.991, 6.36], [3.621, 6.258, 10.754], [3.738, 6.014, 6.083], [5.057, 3.62, 7.834], [4.599, 5.492, 9.785], [7.717, 6.801, 5.604], [5.443, 2.107, 5.741], [2.614, 6.814, 5.25], [1.752, 9.341, 5.716], [2.364, 6.877, 9.957], [5.653, 4.68, 8.898], [9.348, 0.839, 7.059], [1.266, 7.563, 7.443], [5.704, 10.637, 17.556], [9.539, 5.99, 7.048], [3.376, 6.123, 7.668], [3.97, 0.876, 19.762], [9.181, 5.834, 10.363], [9.103, 8.836, 6.189], [5.918, 9.661, 11.151], [0.418, 1.91, 9.117], [10.342, 3.314, 7.088], [8.97, 1.832, 10.701], [6.913, 4.244, 11.546], [9.23, 7.217, 6.004], [2.587, 0.678, 11.404], [5.389, 10.337, 15.961], [3.959, 0.239, 15.308], [9.24, 4.658, 9.227], [10.556, 2.15, 10.667], [4.172, 0.146, 9.046], [4.387, 5.072, 13.175], [6.489, 3.873, 10.022], [8.862, 7.208, 9.545], [10.464, 6.213, 11.305], [9.306, 9.621, 12.319], [7.96, 9.428, 8.284], [0.313, 3.575, 11.355], [7.013, 8.575, 10.659], [6.523, 4.466, 5.792], [3.907, 4.44, 5.655], [3.986, 0.092, 5.901], [8.322, 8.724, 9.724], [1.427, 7.761, 5.826], [8.323, 10.082, 6.857], [8.694, 5.264, 17.263], [4.299, 7.417, 11.612], [5.176, 6.732, 5.893], [1.083, 5.178, 8.479], [6.45, 5.825, 8.01], [5.37, 0.556, 8.04], [7.538, 2.164, 21.233], [0.537, 5.913, 19.778], [7.529, 4.758, 23.531], [1.32, 2.197, 14.477], [5.697, 10.032, 19.881], [5.731, 5.238, 17.888], [7.53, 8.539, 24.91], [0.534, 7.292, 23.329], [4.029, 4.764, 23.541], [5.78, 5.874, 23.814], [4.028, 8.542, 24.916], [9.26, 6.263, 21.7], [5.78, 0.63, 23.823], [0.53, 4.763, 23.54], [9.279, 1.993, 25.303], [9.301, 3.464, 21.354], [2.278, 1.998, 25.31], [4.029, 3.294, 24.934], [5.78, 1.995, 25.3], [0.538, 7.389, 21.191], [7.549, 7.487, 21.202], [2.304, 3.409, 21.529], [2.28, 9.69, 25.347], [2.279, 4.442, 25.354], [3.981, 6.043, 19.823], [0.444, 6.937, 16.637], [9.276, 4.438, 25.352], [0.532, 10.017, 23.53], [4.022, 2.045, 23.347], [7.612, 0.753, 19.643], [2.278, 7.248, 25.294], [2.241, 4.701, 17.787], [7.528, 2.04, 23.345], [6.498, 5.999, 15.438], [2.244, 8.63, 21.504], [5.821, 6.145, 21.609], [4.285, 6.411, 14.075], [5.69, 4.783, 19.976], [4.132, 3.738, 14.01], [4.017, 7.293, 23.33], [3.292, 1.98, 14.505], [0.531, 8.54, 24.915], [5.782, 9.686, 25.342], [2.28, 0.636, 23.828], [7.53, 10.013, 23.524], [4.028, 8.833, 19.628], [5.806, 8.679, 21.406], [4.028, 10.017, 23.531], [2.332, 10.025, 20.078], [0.529, 3.293, 24.935], [4.043, 2.276, 21.274], [9.281, 7.243, 25.282], [0.504, 2.107, 21.251], [9.279, 5.874, 23.814], [2.279, 5.88, 23.819], [4.039, 7.496, 21.225], [5.821, 0.852, 21.563], [5.782, 4.44, 25.353], [4.006, 3.526, 19.587], [2.272, 0.882, 21.673], [5.778, 7.246, 25.281], [0.531, 2.045, 23.348], [7.529, 3.291, 24.931], [2.252, 6.125, 21.668], [9.352, 8.7, 21.048], [9.278, 9.683, 25.34], [5.718, 8.775, 15.568], [1.777, 8.435, 17.364], [9.281, 0.63, 23.824], [2.369, 10.349, 17.89], [7.528, 7.286, 23.327], [2.299, 4.791, 20.035], [2.017, 5.125, 15.139], [0.826, 3.257, 19.504], [0.491, 11.067, 19.854], [9.166, 9.892, 19.299], [9.228, 4.625, 19.614], [3.424, 8.502, 13.098], [10.293, 1.127, 15.399], [9.24, 1.006, 21.738], [5.77, 3.399, 21.49], [7.365, 3.41, 19.525], [3.302, 7.277, 16.872], [8.644, 8.251, 12.911], [7.555, 6.038, 19.709], [3.593, 2.691, 16.46], [7.316, 8.698, 19.385], [2.427, 2.051, 17.984], [10.362, 7.959, 14.488], [8.772, 0.357, 17.109], [1.041, 8.451, 19.234], [10.778, 4.934, 16.254], [8.436, 0.443, 12.79], [9.99, 5.383, 14.331], [8.325, 7.926, 15.508], [0.886, 5.094, 12.735], [6.486, 0.908, 15.296], [8.811, 2.591, 15.664], [7.176, 6.577, 17.288], [1.605, 7.219, 13.215], [1.019, 1.084, 11.411], [5.458, 9.393, 12.681], [0.606, 2.016, 17.022], [6.763, 7.63, 14.195], [7.367, 1.782, 16.92], [3.692, 5.338, 16.4], [3.36, 1.319, 12.65], [0.129, 9.714, 13.268]]}, "run_times": ["melt and quench of 2 cells with the learned potential PET-MAD, 64 runs (180 atoms): 2,282 to 5,614 s each on 4 vCPUs (AMD EPYC, Intel Xeon).", "r²SCAN relaxation, 125 runs (180 atoms): 620 to 2,383 s each on 16 vCPUs (AMD EPYC, Intel Xeon).", "HSE06 single point, 4 runs (180 atoms): 995 to 1,113 s each on 16 vCPUs (AMD EPYC)."]}